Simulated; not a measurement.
{"formula": "FeRhGa2", "space_group": "P4/mmm", "property": "electric field gradients and quadrupole couplings", "method": {"name": "r²SCAN", "program": "dft", "known_error": "In our tests on 74 crystals, none a known magnet or with a U, 83 quadrupole couplings lay typically 10% from the measured ones, but small ones can be far off, and in four salts with nearly degenerate d orbitals Fe's Mössbauer splittings were mostly 1.6 to 3 times too large."}, "notes": ["The gradients are for atoms at rest. Vzz is the tensor's principal value of largest size. A coupling is the size of eQVzz/h, for the isotope's tabulated quadrupole moment Q (Stone, IAEA, INDC(NDS)-0833, 2021).", "The gradients are those of the magnetic state, whose order, uneven filling of the orbitals or slight distortion can give a site a gradient or an asymmetry that the structure's symmetry forbids. Where it makes a site's atoms differ, the largest is given. An NQR line leaves out the hyperfine field of that order, which would split it.", "The remaining notes are on the crystal's structure and ground state.", "r²SCAN puts the magnetic metals Cr, Fe and Co too low in energy beside many of their compounds, so one that has been made can seem unstable, most of all where that element is among its competing phases.", "r²SCAN can give a metal moments that are too large, or that the real one lacks, and can choose the wrong order."], "caution": "Some of these results are doubtful; see the notes after them.", "values": {"sites": {"Fe": {"Vzz_1e21_V_per_m2": -2.97, "asymmetry": 0.0}, "Rh": {"Vzz_1e21_V_per_m2": 5.56, "asymmetry": 0.0}, "Ga": {"Vzz_1e21_V_per_m2": -2.49, "asymmetry": 0.0, "Vzz_axis": "along c", "isotope": "69Ga", "quadrupole_coupling_size_MHz": 10.3, "highest_NQR_line_MHz": 5.14}}}, "structure": {"cell": {"a": 2.893, "c": 6.316}, "sites": [["Fe", "1a", 0, 0, 0], ["Rh", "1b", 0, 0, 0.5], ["Ga", "2h", 0.5, 0.5, 0.2488]], "relaxed_in": "r²SCAN", "starting_structure": "a calculated one from the Alexandria database"}, "ground_state": {"method": "r²SCAN", "program": "dft", "energy_above_hull_meV_per_atom": 116, "magnetic_order": "antiferromagnetic"}, "notes_on_the_results": {"notes": ["By Löwdin's projections, Ga's p orbital along the axis of Vzz holds 0.83 electrons, and the two across it 0.76 each on average. These counts move charge from anions to cations, so they compare only between sites with like neighbours, and to about 0.03 electron. In our tests an imbalance of under 0.2 electron followed the gradient poorly.", "At Fe and Rh, a coarser mesh of k-points may change the gradient by up to a quarter, or by 0.04 × 10²¹ V/m² where it is small.", "The remaining notes are on the crystal's structure and ground state.", "Another structure of this formula, one built by analogy with a form of RuRhGa₂, in space group I4/mmm, lies 7 meV per atom below the crystal."]}, "run_times": {"this_property": ["r²SCAN single point with electric field gradients, 2 runs (8 atoms, spin-polarised): 15 s (1,694 k-points) and 18 s (3,528 k-points) on 16 vCPUs (AMD EPYC).", "r²SCAN single point (8 atoms, 810 k-points, spin-polarised): 34 s on 4 vCPUs (AMD EPYC).", "Together these used 11 vCPU-minutes."]}}